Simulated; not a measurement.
{"formula": "AgCuSe", "space_group": "Cm", "property": "orbital make-up of the electronic states", "method": {"name": "r²SCAN+rVV10, with Löwdin's projections of the states", "program": "our DFT code", "known_error": "In our tests on 61 crystals, our DFT code and VASP agreed within 0.05 eV on a centre and 1 point on a share nine times in ten, but another choice of orbitals often changes a share by 10 to 60% of itself, and typically moves a centre by 0.1 eV, or by 0.3 for an early metal's d and 0.7 for a metal's p."}, "notes": ["Our DFT code projects the states on free atoms' orbitals, made orthogonal by Löwdin's method, and our own script averages over energy, so counts and shares are approximate.", "A shell's centre is the mean energy of the middle 80% of its filled states, over all its element's atoms, and its marks are the means around their 10% and 90% points. Its count includes its share of the bonds, so a formally empty shell has one too.", "Energies are from the valence-band top, and states are counted down to −12 eV, or −17 for Se 4p. A shell may have gaps between its marks, so its centre is a mean and needn't be a level. Weight in a distant band can pull a mark far out, and the centre too.", "The shares of the highest filled and the lowest empty state are means over any states that are degenerate with them. Those within 0.3 eV can differ, since a flatter band nearby can outweigh that state.", "These states are calculated without spin–orbit coupling, which would split Se 4p.", "The remaining notes are on the crystal's structure and ground state.", "r²SCAN+rVV10 puts Cu's and Ag's filled d levels too high, so such a compound's gap is typically 0.6 to 1.1 eV too narrow, and can close."], "caution": "Some of these results are doubtful; see the notes after them.", "structure": {"cell": {"a": 8.684, "b": 4.201, "c": 7.706, "beta": 120.92}, "sites": [["Ag", "2a", 0, 0, 0], ["Ag", "2a", 0.2197, 0, 0.8228], ["Cu", "2a", 0.4972, 0, 0.7479], ["Cu", "2a", 0.7098, 0, 0.5901], ["Se", "2a", 0.2161, 0, 0.464], ["Se", "2a", 0.7366, 0, 0.0749]], "relaxed_in": "r²SCAN+rVV10", "starting_structure": "a calculated one from the Alexandria database"}, "values": {"filled_shells": {"Ag 4d": {"electrons_per_atom": 9.8, "centre_eV": -4.61, "lower_mark_eV": -5.9, "upper_mark_eV": -2.9}, "Cu 3d": {"electrons_per_atom": 9.7, "centre_eV": -2.58, "lower_mark_eV": -4.2, "upper_mark_eV": -1.5}, "Se 4p": {"electrons_per_atom": 4.8, "centre_eV": -3.4, "lower_mark_eV": -6.0, "upper_mark_eV": -0.9}}, "shares_within_0.3_eV_of_the_valence_band_top_percent": {"Se 4p": 56, "Cu 3d": 27, "Ag 4d": 12, "the rest": 4}, "shares_within_0.3_eV_of_the_conduction_band_bottom_percent": {"Se 4p": 27, "Cu 3d": 12, "Ag 4d": 4, "the rest": 57}, "shares_of_the_highest_filled_state_percent": {"Se 4p": 58, "Cu 3d": 29, "Ag 4d": 11, "the rest": 2}, "shares_of_the_lowest_empty_state_percent": {"Se 4p": 23, "Cu 3d": 21, "Ag 4d": 2, "the rest": 54}}, "ground_state": {"method": "r²SCAN+rVV10", "program": "our DFT code", "energy_above_hull_meV_per_atom": 64, "magnetic_order": "none"}, "notes_on_the_results": {"notes": ["The rest of the states lies in shells that aren't named, such as most elements' outer s, or in no orbital, as between the atoms. At the conduction-band bottom it is so large that the named shells are a poor description. Most metals' empty p shells aren't projected on, so their neighbours' counts and shares take in part of that weight.", "The remaining notes are on the crystal's structure and ground state.", "Another structure of this formula, one from Alexandria in space group C2/m, lies 41 meV per atom below the crystal."]}, "run_times": {"this_property": ["Our DFT code, r²SCAN+rVV10 single point with density of states (6 atoms, 8×8×8 k-mesh, 15×15×15 k-mesh for the density of states): 65 s on 16 vCPUs (AMD EPYC)."]}}